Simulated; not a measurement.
{"material": "amorphous B₀.₇Ca₀.₃O₁.₃₅ on GaN", "family": "amorphous insulators on GaN and silicon carbide", "design": {"channel": "GaN", "host": "B", "guest": "Ca", "share": 0.3, "nitrogen": 0}, "what": "one periodic stack of amorphous B₀.₇Ca₀.₃O₁.₃₅ and GaN(0001), with two interfaces", "formula": "Ca17Ga120B40H18N120O86", "method": "Quenched from the melt with the learned potential PET-MAD, and partly relaxed in r²SCAN with the channel's inner planes held. The barriers use this stack's line-up, HSE06 edges for the channel, and dielectric-dependent PBE0 edges for the vibrating glass. The channel is two mirrored halves, whose backs are capped with hydrogen and face each other across a gap.", "check_against_measurements": {"summary": "Barriers for holes were compared with 18 photoemission values from three groups, mostly of simple oxides on GaN. A change of insulator within one group's values was 0.63 eV off, against 1.03 eV for predicting no change, but among the metal oxides alone it was hardly better than predicting no change. Barriers for electrons failed the same check (1.6 eV off, no better than no change), and oxynitrides, the interface's own dipole and the other properties are unchecked.", "properties": {"barrier for holes": {"bar": "missed, with an error in a change of 0.63 eV, where 0.5 was allowed and predicting no change gives 1.03", "least_change_taken_as_resolved": "0.65 eV"}}, "failed": {"barrier for electrons": "an error in a change of 1.63 eV, against a bar of 0.50 and 1.60 for predicting no change"}}, "known_limit": "Against 12 measured cases on GaN and SiC, ten of this method's conduction edges were within about 0.8 eV, as often high as low. MgO's was about 3 eV too low, and that of an oxide of Al and Ti 1.5 eV too high. So a change in the barrier for electrons between insulators was no better than predicting none.", "caveats": ["By our own rule, a cell is partly crystallised if its cations' strongest Bragg peak is over half a perfect crystal's. Glassy ones have 0.15 to 0.4 of it, and some lie between.", "The hybrid's gaps of these glasses can miss those of real films by about 2 eV either way. Silica's is 9.9 eV against a measured 8.9 (Afanas'ev and Stesmans, 2000), and MgO's barriers on GaN are 2.3 eV for holes and 0.1 for electrons, against a measured 1.2 and 2.8 (Supardan and colleagues, 2019)."], "quench_ps": 13.8, "partly_crystallised": false, "strongest_bragg_peak_of_the_cations": 0.172, "barriers_ev": {"electrons": 3.111, "holes": 2.024}, "r2scan_gap_at_one_k_point_ev": 1.703, "largest_force_left_ev_angstrom": 0.215, "structure_from_learned_potential": {"lattice_angstrom": [[9.567, 5.524, 0.0], [-9.567, 5.524, 0.0], [0.0, 0.0, 51.019]], "sites_fractional": [["Ga", 0.9952, 0.494, 0.55], ["Ga", 0.166, 0.8338, 0.5474], ["Ga", 0.9976, 0.0017, 0.5507], ["Ga", 0.169, 0.3322, 0.5536], ["Ga", 0.3327, 0.6648, 0.5495], ["Ga", 0.332, 0.1626, 0.5477], ["Ga", 0.4987, 0.4977, 0.5495], ["Ga", 0.6644, 0.8304, 0.5502], ["Ga", 0.4968, 0.0045, 0.5496], ["Ga", 0.6716, 0.3382, 0.5481], ["Ga", 0.8438, 0.6726, 0.5482], ["Ga", 0.831, 0.1599, 0.5511], ["N", 0.1646, 0.6614, 0.5379], ["N", 0.3321, 0.9973, 0.5354], ["N", 0.1653, 0.1662, 0.5379], ["N", 0.3325, 0.4977, 0.5371], ["N", 0.4998, 0.8366, 0.538], ["N", 0.5014, 0.3342, 0.5371], ["N", 0.6696, 0.6654, 0.538], ["N", 0.8285, 0.9945, 0.537], ["N", 0.6689, 0.1679, 0.5377], ["N", 0.8381, 0.5047, 0.5357], ["N", 0.0025, 0.841, 0.5359], ["N", 0.9989, 0.3278, 0.5388], ["Ga", 0.1663, 0.6652, 0.4992], ["Ga", 0.3335, 0.9997, 0.4981], ["Ga", 0.1657, 0.1669, 0.4996], ["Ga", 0.3323, 0.4987, 0.4993], ["Ga", 0.5002, 0.834, 0.4994], ["Ga", 0.5004, 0.3341, 0.4988], ["Ga", 0.667, 0.6666, 0.4993], ["Ga", 0.8328, 0.9992, 0.4991], ["Ga", 0.6676, 0.1666, 0.4993], ["Ga", 0.8345, 0.5009, 0.4983], ["Ga", 0.0002, 0.8352, 0.4984], ["Ga", 0.0004, 0.3322, 0.5001], ["N", 0.0, 0.5, 0.4865], ["N", 0.1667, 0.8333, 0.4865], ["N", 0.0, 0.0, 0.4865], ["N", 0.1667, 0.3333, 0.4865], ["N", 0.3333, 0.6667, 0.4865], ["N", 0.3333, 0.1667, 0.4865], ["N", 0.5, 0.5, 0.4865], ["N", 0.6667, 0.8333, 0.4865], ["N", 0.5, 0.0, 0.4865], ["N", 0.6667, 0.3333, 0.4865], ["N", 0.8333, 0.6667, 0.4865], ["N", 0.8333, 0.1667, 0.4865], ["Ga", 0.0, 0.5, 0.4481], ["Ga", 0.1667, 0.8333, 0.4481], ["Ga", 0.0, 0.0, 0.4481], ["Ga", 0.1667, 0.3333, 0.4481], ["Ga", 0.3333, 0.6667, 0.4481], ["Ga", 0.3333, 0.1667, 0.4481], ["Ga", 0.5, 0.5, 0.4481], ["Ga", 0.6667, 0.8333, 0.4481], ["Ga", 0.5, 0.0, 0.4481], ["Ga", 0.6667, 0.3333, 0.4481], ["Ga", 0.8333, 0.6667, 0.4481], ["Ga", 0.8333, 0.1667, 0.4481], ["N", 0.1667, 0.6667, 0.4356], ["N", 0.3333, 1.0, 0.4356], ["N", 0.1667, 0.1667, 0.4356], ["N", 0.3333, 0.5, 0.4356], ["N", 0.5, 0.8333, 0.4356], ["N", 0.5, 0.3333, 0.4356], ["N", 0.6667, 0.6667, 0.4356], ["N", 0.8333, 1.0, 0.4356], ["N", 0.6667, 0.1667, 0.4356], ["N", 0.8333, 0.5, 0.4356], ["N", 0.0, 0.8333, 0.4356], ["N", 1.0, 0.3333, 0.4356], ["Ga", 0.1667, 0.6667, 0.3972], ["Ga", 0.3333, 1.0, 0.3972], ["Ga", 0.1667, 0.1667, 0.3972], ["Ga", 0.3333, 0.5, 0.3972], ["Ga", 0.5, 0.8333, 0.3972], ["Ga", 0.5, 0.3333, 0.3972], ["Ga", 0.6667, 0.6667, 0.3972], ["Ga", 0.8333, 1.0, 0.3972], ["Ga", 0.6667, 0.1667, 0.3972], ["Ga", 0.8333, 0.5, 0.3972], ["Ga", 0.0, 0.8333, 0.3972], ["Ga", 1.0, 0.3333, 0.3972], ["N", 0.0, 0.5, 0.3847], ["N", 0.1667, 0.8333, 0.3847], ["N", 0.0, 0.0, 0.3847], ["N", 0.1667, 0.3333, 0.3847], ["N", 0.3333, 0.6667, 0.3847], ["N", 0.3333, 0.1667, 0.3847], ["N", 0.5, 0.5, 0.3847], ["N", 0.6667, 0.8333, 0.3847], ["N", 0.5, 0.0, 0.3847], ["N", 0.6667, 0.3333, 0.3847], ["N", 0.8333, 0.6667, 0.3847], ["N", 0.8333, 0.1667, 0.3847], ["Ga", 0.0, 0.5, 0.3463], ["Ga", 0.1667, 0.8333, 0.3463], ["Ga", 0.0, 0.0, 0.3463], ["Ga", 0.1667, 0.3333, 0.3463], ["Ga", 0.3333, 0.6667, 0.3463], ["Ga", 0.3333, 0.1667, 0.3463], ["Ga", 0.5, 0.5, 0.3463], ["Ga", 0.6667, 0.8333, 0.3463], ["Ga", 0.5, 0.0, 0.3463], ["Ga", 0.6667, 0.3333, 0.3463], ["Ga", 0.8333, 0.6667, 0.3463], ["Ga", 0.8333, 0.1667, 0.3463], ["N", 0.1667, 0.6667, 0.3338], ["N", 0.3333, 1.0, 0.3338], ["N", 0.1667, 0.1667, 0.3338], ["N", 0.3333, 0.5, 0.3338], ["N", 0.5, 0.8333, 0.3338], ["N", 0.5, 0.3333, 0.3338], ["N", 0.6667, 0.6667, 0.3338], ["N", 0.8333, 1.0, 0.3338], ["N", 0.6667, 0.1667, 0.3338], ["N", 0.8333, 0.5, 0.3338], ["N", 0.0, 0.8333, 0.3338], ["N", 1.0, 0.3333, 0.3338], ["H", 0.3333, 1.0, 0.3138], ["H", 0.1667, 0.1667, 0.3138], ["H", 0.3333, 0.5, 0.3138], ["H", 0.5, 0.8333, 0.3138], ["H", 0.6667, 0.6667, 0.3138], ["H", 0.6667, 0.1667, 0.3138], ["H", 0.8333, 0.5, 0.3138], ["H", 0.0, 0.8333, 0.3138], ["H", 1.0, 0.3333, 0.3138], ["Ga", 0.0006, 0.5028, 0.9999], ["Ga", 0.1659, 0.8304, 0.9989], ["Ga", 0.9954, 0.9965, 0.9996], ["Ga", 0.1685, 0.336, 0.0016], ["Ga", 0.3388, 0.6684, 0.9995], ["Ga", 0.3333, 0.1666, 0.0009], ["Ga", 0.5035, 0.4997, 0.0012], ["Ga", 0.6621, 0.8298, 0.001], ["Ga", 0.5034, 1.0, 0.9997], ["Ga", 0.6628, 0.336, 0.0011], ["Ga", 0.8345, 0.6688, 0.9999], ["Ga", 0.8383, 0.168, 0.0013], ["N", 0.171, 0.6659, 0.0125], ["N", 0.3337, 0.9973, 0.0116], ["N", 0.1637, 0.1644, 0.0117], ["N", 0.3364, 0.5001, 0.0128], ["N", 0.4999, 0.8354, 0.0136], ["N", 0.497, 0.3311, 0.0143], ["N", 0.6696, 0.6671, 0.0134], ["N", 0.8301, 0.9991, 0.0128], ["N", 0.6709, 0.1711, 0.0115], ["N", 0.8307, 0.4992, 0.0129], ["N", 0.0016, 0.8359, 0.0128], ["N", 0.9998, 0.336, 0.0129], ["Ga", 0.1678, 0.6669, 0.0505], ["Ga", 0.333, 0.9986, 0.0503], ["Ga", 0.1661, 0.1658, 0.0507], ["Ga", 0.3343, 0.5008, 0.0509], ["Ga", 0.4997, 0.8334, 0.0511], ["Ga", 0.4997, 0.3333, 0.0517], ["Ga", 0.6677, 0.6668, 0.0511], ["Ga", 0.8328, 0.9994, 0.051], ["Ga", 0.667, 0.1673, 0.0507], ["Ga", 0.8331, 0.5002, 0.0509], ["Ga", 0.0004, 0.8336, 0.0507], ["Ga", 0.9999, 0.3344, 0.0512], ["N", 0.0, 0.5, 0.0635], ["N", 0.1667, 0.8333, 0.0635], ["N", 0.0, 0.0, 0.0635], ["N", 0.1667, 0.3333, 0.0635], ["N", 0.3333, 0.6667, 0.0635], ["N", 0.3333, 0.1667, 0.0635], ["N", 0.5, 0.5, 0.0635], ["N", 0.6667, 0.8333, 0.0635], ["N", 0.5, 0.0, 0.0635], ["N", 0.6667, 0.3333, 0.0635], ["N", 0.8333, 0.6667, 0.0635], ["N", 0.8333, 0.1667, 0.0635], ["Ga", 0.0, 0.5, 0.1018], ["Ga", 0.1667, 0.8333, 0.1018], ["Ga", 0.0, 0.0, 0.1018], ["Ga", 0.1667, 0.3333, 0.1018], ["Ga", 0.3333, 0.6667, 0.1018], ["Ga", 0.3333, 0.1667, 0.1018], ["Ga", 0.5, 0.5, 0.1018], ["Ga", 0.6667, 0.8333, 0.1018], ["Ga", 0.5, 0.0, 0.1018], ["Ga", 0.6667, 0.3333, 0.1018], ["Ga", 0.8333, 0.6667, 0.1018], ["Ga", 0.8333, 0.1667, 0.1018], ["N", 0.1667, 0.6667, 0.1144], ["N", 0.3333, 1.0, 0.1144], ["N", 0.1667, 0.1667, 0.1144], ["N", 0.3333, 0.5, 0.1144], ["N", 0.5, 0.8333, 0.1144], ["N", 0.5, 0.3333, 0.1144], ["N", 0.6667, 0.6667, 0.1144], ["N", 0.8333, 1.0, 0.1144], ["N", 0.6667, 0.1667, 0.1144], ["N", 0.8333, 0.5, 0.1144], ["N", 0.0, 0.8333, 0.1144], ["N", 1.0, 0.3333, 0.1144], ["Ga", 0.1667, 0.6667, 0.1527], ["Ga", 0.3333, 1.0, 0.1527], ["Ga", 0.1667, 0.1667, 0.1527], ["Ga", 0.3333, 0.5, 0.1527], ["Ga", 0.5, 0.8333, 0.1527], ["Ga", 0.5, 0.3333, 0.1527], ["Ga", 0.6667, 0.6667, 0.1527], ["Ga", 0.8333, 1.0, 0.1527], ["Ga", 0.6667, 0.1667, 0.1527], ["Ga", 0.8333, 0.5, 0.1527], ["Ga", 0.0, 0.8333, 0.1527], ["Ga", 1.0, 0.3333, 0.1527], ["N", 0.0, 0.5, 0.1653], ["N", 0.1667, 0.8333, 0.1653], ["N", 0.0, 0.0, 0.1653], ["N", 0.1667, 0.3333, 0.1653], ["N", 0.3333, 0.6667, 0.1653], ["N", 0.3333, 0.1667, 0.1653], ["N", 0.5, 0.5, 0.1653], ["N", 0.6667, 0.8333, 0.1653], ["N", 0.5, 0.0, 0.1653], ["N", 0.6667, 0.3333, 0.1653], ["N", 0.8333, 0.6667, 0.1653], ["N", 0.8333, 0.1667, 0.1653], ["Ga", 0.0, 0.5, 0.2036], ["Ga", 0.1667, 0.8333, 0.2036], ["Ga", 0.0, 0.0, 0.2036], ["Ga", 0.1667, 0.3333, 0.2036], ["Ga", 0.3333, 0.6667, 0.2036], ["Ga", 0.3333, 0.1667, 0.2036], ["Ga", 0.5, 0.5, 0.2036], ["Ga", 0.6667, 0.8333, 0.2036], ["Ga", 0.5, 0.0, 0.2036], ["Ga", 0.6667, 0.3333, 0.2036], ["Ga", 0.8333, 0.6667, 0.2036], ["Ga", 0.8333, 0.1667, 0.2036], ["N", 0.1667, 0.6667, 0.2162], ["N", 0.3333, 1.0, 0.2162], ["N", 0.1667, 0.1667, 0.2162], ["N", 0.3333, 0.5, 0.2162], ["N", 0.5, 0.8333, 0.2162], ["N", 0.5, 0.3333, 0.2162], ["N", 0.6667, 0.6667, 0.2162], ["N", 0.8333, 1.0, 0.2162], ["N", 0.6667, 0.1667, 0.2162], ["N", 0.8333, 0.5, 0.2162], ["N", 0.0, 0.8333, 0.2162], ["N", 1.0, 0.3333, 0.2162], ["H", 0.3333, 1.0, 0.2362], ["H", 0.1667, 0.1667, 0.2362], ["H", 0.3333, 0.5, 0.2362], ["H", 0.5, 0.8333, 0.2362], ["H", 0.6667, 0.6667, 0.2362], ["H", 0.6667, 0.1667, 0.2362], ["H", 0.8333, 0.5, 0.2362], ["H", 0.0, 0.8333, 0.2362], ["H", 1.0, 0.3333, 0.2362], ["B", 0.6024, 0.4498, 0.9518], ["O", 0.2137, 0.1544, 0.7939], ["O", 0.9974, 0.0836, 0.6578], ["Ca", 0.5888, 0.9568, 0.6143], ["O", 0.9085, 0.3747, 0.6442], ["O", 0.6148, 0.0219, 0.9199], ["O", 0.382, 0.6717, 0.9646], ["Ca", 0.8166, 0.1601, 0.6614], ["B", 0.1856, 0.3194, 0.725], ["Ca", 0.7156, 0.6388, 0.6125], ["O", 0.2331, 0.1271, 0.6495], ["B", 0.7129, 0.9892, 0.913], ["O", 0.6201, 0.7807, 0.5874], ["B", 0.6704, 0.128, 0.7155], ["O", 0.3518, 0.7416, 0.7275], ["O", 0.0434, 0.3104, 0.9262], ["O", 0.9044, 0.1719, 0.9629], ["B", 0.5582, 0.0549, 0.9406], ["B", 0.3071, 0.7442, 0.7026], ["B", 0.0078, 0.8123, 0.6431], ["Ca", 0.379, 0.4664, 0.6707], ["O", 0.8683, 0.6646, 0.9643], ["O", 0.5348, 0.5012, 0.966], ["O", 0.0691, 0.8166, 0.667], ["B", 0.9616, 0.8402, 0.8033], ["B", 0.6866, 0.7996, 0.6808], ["O", 0.5183, 0.6974, 0.9272], ["O", 0.1841, 0.3119, 0.6468], ["O", 0.1808, 0.3331, 0.5886], ["O", 0.0876, 0.5026, 0.902], ["O", 0.7177, 0.4, 0.6608], ["B", 0.8187, 0.4221, 0.6422], ["B", 0.2521, 0.9659, 0.8578], ["B", 0.7838, 0.365, 0.8374], ["Ca", 0.4607, 0.1202, 0.6627], ["Ca", 0.5197, 0.6637, 0.7362], ["O", 0.1083, 0.4122, 0.7866], ["O", 0.8244, 0.5407, 0.769], ["O", 0.3701, 0.6612, 0.5852], ["Ca", 0.4872, 0.3021, 0.7216], ["O", 0.5725, 0.4952, 0.6429], ["O", 0.7042, 0.3824, 0.5828], ["O", 0.2335, 0.8092, 0.6956], ["B", 0.9933, 0.6596, 0.9627], ["B", 0.0271, 0.7665, 0.595], ["O", 0.3372, 0.6721, 0.6842], ["B", 0.8293, 0.4475, 0.5952], ["B", 0.7246, 0.533, 0.7564], ["B", 0.3031, 0.1737, 0.7767], ["O", 0.6542, 0.4885, 0.9282], ["O", 0.865, 0.3726, 0.8148], ["O", 0.1494, 0.8276, 0.5826], ["O", 0.179, 0.3206, 0.7526], ["B", 0.884, 0.0397, 0.9521], ["Ca", 0.9229, 0.7188, 0.8604], ["B", 0.0349, 0.2833, 0.952], ["B", 0.4898, 0.6557, 0.5872], ["O", 0.7158, 0.2122, 0.8397], ["B", 0.2196, 0.6761, 0.8503], ["O", 0.6839, 0.8648, 0.7573], ["O", 0.4744, 0.1714, 0.6208], ["O", 0.4878, 0.2942, 0.8832], ["O", 0.107, 0.6423, 0.8648], ["O", 0.5552, 0.0097, 0.9652], ["O", 0.3749, 0.9904, 0.854], ["Ca", 0.3403, 0.2957, 0.6143], ["B", 0.4088, 0.3267, 0.895], ["B", 0.7461, 0.8631, 0.8722], ["O", 0.119, 0.7822, 0.9645], ["O", 0.3603, 0.7253, 0.8557], ["O", 0.4989, 0.5336, 0.5867], ["O", 0.6403, 0.7988, 0.9659], ["O", 0.7071, 0.9502, 0.8875], ["B", 0.5995, 0.4173, 0.6602], ["O", 0.8168, 0.1962, 0.7075], ["B", 0.4799, 0.2043, 0.9545], ["O", 0.5954, 0.0334, 0.6529], ["O", 0.5034, 0.139, 0.9341], ["Ca", 0.7163, 0.3926, 0.8952], ["B", 0.0419, 0.5849, 0.8894], ["O", 0.8938, 0.7013, 0.5839], ["B", 0.4413, 0.1221, 0.5966], ["O", 0.8144, 0.9898, 0.9291], ["O", 0.9407, 0.6067, 0.8969], ["O", 0.8158, 0.1299, 0.8049], ["B", 0.5138, 0.7264, 0.9526], ["B", 0.2593, 0.6647, 0.7485], ["B", 0.7271, 0.9833, 0.744], ["O", 0.2109, 0.7225, 0.6522], ["O", 0.487, 0.0358, 0.5851], ["O", 0.6054, 0.6946, 0.694], ["O", 0.7238, 0.8727, 0.8465], ["O", 0.2235, 0.6825, 0.8227], ["O", 0.9246, 0.9235, 0.7946], ["B", 0.8904, 0.9618, 0.6462], ["B", 0.8013, 0.2252, 0.8175], ["O", 0.1526, 0.3517, 0.966], ["Ca", 0.7027, 0.8902, 0.8037], ["O", 0.9842, 0.7497, 0.8135], ["O", 0.5007, 0.3447, 0.6788], ["O", 0.1264, 0.9298, 0.862], ["O", 0.7834, 0.4619, 0.8514], ["B", 0.9171, 0.1826, 0.7213], ["O", 0.3563, 0.1599, 0.5827], ["O", 0.484, 0.8297, 0.8144], ["O", 0.6072, 0.3273, 0.9641], ["O", 0.3068, 0.3756, 0.7125], ["O", 0.8279, 0.9989, 0.6242], ["O", 0.8994, 0.84, 0.6411], ["O", 0.9568, 0.4699, 0.5863], ["O", 0.8187, 0.4955, 0.6201], ["O", 0.7674, 0.9099, 0.6684], ["O", 0.3314, 0.3604, 0.9074], ["O", 0.3904, 0.1933, 0.7591], ["B", 0.2975, 0.6679, 0.6577], ["O", 0.9875, 0.5314, 0.9647], ["O", 0.6193, 0.5219, 0.7438], ["O", 0.9465, 0.9789, 0.9641], ["Ca", 0.0202, 0.1669, 0.7844], ["O", 0.3569, 0.1655, 0.9653], ["O", 0.8739, 0.0882, 0.7421], ["O", 0.8521, 0.3005, 0.9016], ["O", 0.1537, 0.6726, 0.7567], ["B", 0.1947, 0.4369, 0.7671], ["Ca", 0.1218, 0.4438, 0.6179], ["B", 0.9809, 0.3655, 0.9093], ["O", 0.5859, 0.1723, 0.7082], ["O", 0.3326, 0.6025, 0.6406], ["B", 0.3711, 0.7503, 0.8273], ["B", 0.8735, 0.037, 0.5979], ["Ca", 0.5708, 0.9788, 0.8558], ["Ca", 0.292, 0.5131, 0.9274], ["Ca", 0.0259, 0.5754, 0.7918], ["O", 0.3013, 0.5679, 0.7578], ["O", 0.8073, 0.1025, 0.5865], ["O", 0.7898, 0.7846, 0.8845], ["O", 0.9603, 0.0003, 0.5864], ["B", 0.1421, 0.1726, 0.6517], ["O", 0.6346, 0.0117, 0.7312], ["B", 0.1688, 0.7813, 0.6712], ["O", 0.0527, 0.2579, 0.7131], ["O", 0.0388, 0.7626, 0.622], ["Ca", 0.7453, 0.7268, 0.929]]}, "structure_after_r2scan": {"lattice_angstrom": [[9.567, 5.524, 0.0], [-9.567, 5.524, 0.0], [0.0, 0.0, 51.019]], "sites_fractional": [["Ga", 0.9947, 0.4947, 0.5504], ["Ga", 0.1653, 0.8333, 0.548], ["Ga", 0.9987, 0.0027, 0.5505], ["Ga", 0.1705, 0.3346, 0.554], ["Ga", 0.3332, 0.6652, 0.5496], ["Ga", 0.334, 0.1622, 0.549], ["Ga", 0.5004, 0.5003, 0.5492], ["Ga", 0.665, 0.8321, 0.5503], ["Ga", 0.4978, 0.002, 0.5493], ["Ga", 0.6714, 0.3348, 0.5478], ["Ga", 0.8427, 0.6732, 0.548], ["Ga", 0.8332, 0.1622, 0.5504], ["N", 0.1646, 0.6618, 0.5382], ["N", 0.3318, 0.9972, 0.5359], ["N", 0.1684, 0.1679, 0.5385], ["N", 0.3339, 0.4988, 0.5371], ["N", 0.4999, 0.8351, 0.5377], ["N", 0.5018, 0.3344, 0.5376], ["N", 0.67, 0.6672, 0.5378], ["N", 0.8295, 0.9955, 0.537], ["N", 0.669, 0.1656, 0.5371], ["N", 0.837, 0.5043, 0.536], ["N", 0.0029, 0.8413, 0.5359], ["N", 0.0009, 0.3306, 0.5388], ["Ga", 0.1663, 0.6653, 0.4994], ["Ga", 0.3333, 0.9998, 0.4984], ["Ga", 0.1665, 0.1674, 0.5], ["Ga", 0.3324, 0.4988, 0.4993], ["Ga", 0.5002, 0.8338, 0.4993], ["Ga", 0.5001, 0.3338, 0.4991], ["Ga", 0.6671, 0.667, 0.4992], ["Ga", 0.8327, 0.9992, 0.4991], ["Ga", 0.6675, 0.166, 0.499], ["Ga", 0.8345, 0.5009, 0.4984], ["Ga", 0.0005, 0.8353, 0.4985], ["Ga", 0.0008, 0.3328, 0.5001], ["N", 0.0, 0.5, 0.4865], ["N", 0.1667, 0.8333, 0.4865], ["N", 0.0, 0.0, 0.4865], ["N", 0.1667, 0.3333, 0.4865], ["N", 0.3333, 0.6667, 0.4865], ["N", 0.3333, 0.1667, 0.4865], ["N", 0.5, 0.5, 0.4865], ["N", 0.6667, 0.8333, 0.4865], ["N", 0.5, 0.0, 0.4865], ["N", 0.6667, 0.3333, 0.4865], ["N", 0.8333, 0.6667, 0.4865], ["N", 0.8333, 0.1667, 0.4865], ["Ga", 0.0, 0.5, 0.4481], ["Ga", 0.1667, 0.8333, 0.4481], ["Ga", 0.0, 0.0, 0.4481], ["Ga", 0.1667, 0.3333, 0.4481], ["Ga", 0.3333, 0.6667, 0.4481], ["Ga", 0.3333, 0.1667, 0.4481], ["Ga", 0.5, 0.5, 0.4481], ["Ga", 0.6667, 0.8333, 0.4481], ["Ga", 0.5, 0.0, 0.4481], ["Ga", 0.6667, 0.3333, 0.4481], ["Ga", 0.8333, 0.6667, 0.4481], ["Ga", 0.8333, 0.1667, 0.4481], ["N", 0.1667, 0.6667, 0.4356], ["N", 0.3333, 1.0, 0.4356], ["N", 0.1667, 0.1667, 0.4356], ["N", 0.3333, 0.5, 0.4356], ["N", 0.5, 0.8333, 0.4356], ["N", 0.5, 0.3333, 0.4356], ["N", 0.6667, 0.6667, 0.4356], ["N", 0.8333, 1.0, 0.4356], ["N", 0.6667, 0.1667, 0.4356], ["N", 0.8333, 0.5, 0.4356], ["N", 0.0, 0.8333, 0.4356], ["N", 1.0, 0.3333, 0.4356], ["Ga", 0.1667, 0.6667, 0.3972], ["Ga", 0.3333, 1.0, 0.3972], ["Ga", 0.1667, 0.1667, 0.3972], ["Ga", 0.3333, 0.5, 0.3972], ["Ga", 0.5, 0.8333, 0.3972], ["Ga", 0.5, 0.3333, 0.3972], ["Ga", 0.6667, 0.6667, 0.3972], ["Ga", 0.8333, 1.0, 0.3972], ["Ga", 0.6667, 0.1667, 0.3972], ["Ga", 0.8333, 0.5, 0.3972], ["Ga", 0.0, 0.8333, 0.3972], ["Ga", 1.0, 0.3333, 0.3972], ["N", 0.0, 0.5, 0.3847], ["N", 0.1667, 0.8333, 0.3847], ["N", 0.0, 0.0, 0.3847], ["N", 0.1667, 0.3333, 0.3847], ["N", 0.3333, 0.6667, 0.3847], ["N", 0.3333, 0.1667, 0.3847], ["N", 0.5, 0.5, 0.3847], ["N", 0.6667, 0.8333, 0.3847], ["N", 0.5, 0.0, 0.3847], ["N", 0.6667, 0.3333, 0.3847], ["N", 0.8333, 0.6667, 0.3847], ["N", 0.8333, 0.1667, 0.3847], ["Ga", 0.0, 0.5, 0.3463], ["Ga", 0.1667, 0.8333, 0.3463], ["Ga", 0.0, 0.0, 0.3463], ["Ga", 0.1667, 0.3333, 0.3463], ["Ga", 0.3333, 0.6667, 0.3463], ["Ga", 0.3333, 0.1667, 0.3463], ["Ga", 0.5, 0.5, 0.3463], ["Ga", 0.6667, 0.8333, 0.3463], ["Ga", 0.5, 0.0, 0.3463], ["Ga", 0.6667, 0.3333, 0.3463], ["Ga", 0.8333, 0.6667, 0.3463], ["Ga", 0.8333, 0.1667, 0.3463], ["N", 0.1667, 0.6667, 0.3338], ["N", 0.3333, 1.0, 0.3338], ["N", 0.1667, 0.1667, 0.3338], ["N", 0.3333, 0.5, 0.3338], ["N", 0.5, 0.8333, 0.3338], ["N", 0.5, 0.3333, 0.3338], ["N", 0.6667, 0.6667, 0.3338], ["N", 0.8333, 1.0, 0.3338], ["N", 0.6667, 0.1667, 0.3338], ["N", 0.8333, 0.5, 0.3338], ["N", 0.0, 0.8333, 0.3338], ["N", 1.0, 0.3333, 0.3338], ["H", 0.3333, 1.0, 0.3138], ["H", 0.1667, 0.1667, 0.3138], ["H", 0.3333, 0.5, 0.3138], ["H", 0.5, 0.8333, 0.3138], ["H", 0.6667, 0.6667, 0.3138], ["H", 0.6667, 0.1667, 0.3138], ["H", 0.8333, 0.5, 0.3138], ["H", 0.0, 0.8333, 0.3138], ["H", 1.0, 0.3333, 0.3138], ["Ga", 0.9995, 0.5019, 0.9998], ["Ga", 0.164, 0.8293, 0.9987], ["Ga", 0.9939, 0.9955, 0.9992], ["Ga", 0.1678, 0.3357, 0.0014], ["Ga", 0.3374, 0.6684, 0.9995], ["Ga", 0.3334, 0.1657, 0.0004], ["Ga", 0.5019, 0.4993, 0.0015], ["Ga", 0.6606, 0.829, 0.0008], ["Ga", 0.502, 0.9995, 0.9995], ["Ga", 0.6632, 0.3368, 0.0014], ["Ga", 0.8334, 0.6682, 0.9999], ["Ga", 0.8372, 0.1674, 0.0013], ["N", 0.1696, 0.6654, 0.0124], ["N", 0.3322, 0.9962, 0.0115], ["N", 0.1636, 0.1639, 0.0113], ["N", 0.3351, 0.5001, 0.0128], ["N", 0.4991, 0.8354, 0.0135], ["N", 0.4963, 0.3306, 0.0143], ["N", 0.6688, 0.6669, 0.0133], ["N", 0.8291, 0.9984, 0.0127], ["N", 0.6699, 0.1707, 0.0115], ["N", 0.8308, 0.4995, 0.013], ["N", 0.0003, 0.8354, 0.0126], ["N", 0.9992, 0.3354, 0.0127], ["Ga", 0.1676, 0.6669, 0.0504], ["Ga", 0.3327, 0.9984, 0.0502], ["Ga", 0.1661, 0.1657, 0.0504], ["Ga", 0.334, 0.5008, 0.0509], ["Ga", 0.4995, 0.8334, 0.0511], ["Ga", 0.4993, 0.3331, 0.0517], ["Ga", 0.6678, 0.6669, 0.0511], ["Ga", 0.8326, 0.9992, 0.051], ["Ga", 0.6669, 0.1672, 0.0507], ["Ga", 0.8331, 0.5003, 0.051], ["Ga", 0.0002, 0.8336, 0.0506], ["Ga", 0.9998, 0.3345, 0.0511], ["N", 0.0, 0.5, 0.0635], ["N", 0.1667, 0.8333, 0.0635], ["N", 0.0, 0.0, 0.0635], ["N", 0.1667, 0.3333, 0.0635], ["N", 0.3333, 0.6667, 0.0635], ["N", 0.3333, 0.1667, 0.0635], ["N", 0.5, 0.5, 0.0635], ["N", 0.6667, 0.8333, 0.0635], ["N", 0.5, 0.0, 0.0635], ["N", 0.6667, 0.3333, 0.0635], ["N", 0.8333, 0.6667, 0.0635], ["N", 0.8333, 0.1667, 0.0635], ["Ga", 0.0, 0.5, 0.1018], ["Ga", 0.1667, 0.8333, 0.1018], ["Ga", 0.0, 0.0, 0.1018], ["Ga", 0.1667, 0.3333, 0.1018], ["Ga", 0.3333, 0.6667, 0.1018], ["Ga", 0.3333, 0.1667, 0.1018], ["Ga", 0.5, 0.5, 0.1018], ["Ga", 0.6667, 0.8333, 0.1018], ["Ga", 0.5, 0.0, 0.1018], ["Ga", 0.6667, 0.3333, 0.1018], ["Ga", 0.8333, 0.6667, 0.1018], ["Ga", 0.8333, 0.1667, 0.1018], ["N", 0.1667, 0.6667, 0.1144], ["N", 0.3333, 1.0, 0.1144], ["N", 0.1667, 0.1667, 0.1144], ["N", 0.3333, 0.5, 0.1144], ["N", 0.5, 0.8333, 0.1144], ["N", 0.5, 0.3333, 0.1144], ["N", 0.6667, 0.6667, 0.1144], ["N", 0.8333, 1.0, 0.1144], ["N", 0.6667, 0.1667, 0.1144], ["N", 0.8333, 0.5, 0.1144], ["N", 0.0, 0.8333, 0.1144], ["N", 1.0, 0.3333, 0.1144], ["Ga", 0.1667, 0.6667, 0.1527], ["Ga", 0.3333, 1.0, 0.1527], ["Ga", 0.1667, 0.1667, 0.1527], ["Ga", 0.3333, 0.5, 0.1527], ["Ga", 0.5, 0.8333, 0.1527], ["Ga", 0.5, 0.3333, 0.1527], ["Ga", 0.6667, 0.6667, 0.1527], ["Ga", 0.8333, 1.0, 0.1527], ["Ga", 0.6667, 0.1667, 0.1527], ["Ga", 0.8333, 0.5, 0.1527], ["Ga", 0.0, 0.8333, 0.1527], ["Ga", 1.0, 0.3333, 0.1527], ["N", 0.0, 0.5, 0.1653], ["N", 0.1667, 0.8333, 0.1653], ["N", 0.0, 0.0, 0.1653], ["N", 0.1667, 0.3333, 0.1653], ["N", 0.3333, 0.6667, 0.1653], ["N", 0.3333, 0.1667, 0.1653], ["N", 0.5, 0.5, 0.1653], ["N", 0.6667, 0.8333, 0.1653], ["N", 0.5, 0.0, 0.1653], ["N", 0.6667, 0.3333, 0.1653], ["N", 0.8333, 0.6667, 0.1653], ["N", 0.8333, 0.1667, 0.1653], ["Ga", 0.0, 0.5, 0.2036], ["Ga", 0.1667, 0.8333, 0.2036], ["Ga", 0.0, 0.0, 0.2036], ["Ga", 0.1667, 0.3333, 0.2036], ["Ga", 0.3333, 0.6667, 0.2036], ["Ga", 0.3333, 0.1667, 0.2036], ["Ga", 0.5, 0.5, 0.2036], ["Ga", 0.6667, 0.8333, 0.2036], ["Ga", 0.5, 0.0, 0.2036], ["Ga", 0.6667, 0.3333, 0.2036], ["Ga", 0.8333, 0.6667, 0.2036], ["Ga", 0.8333, 0.1667, 0.2036], ["N", 0.1667, 0.6667, 0.2162], ["N", 0.3333, 1.0, 0.2162], ["N", 0.1667, 0.1667, 0.2162], ["N", 0.3333, 0.5, 0.2162], ["N", 0.5, 0.8333, 0.2162], ["N", 0.5, 0.3333, 0.2162], ["N", 0.6667, 0.6667, 0.2162], ["N", 0.8333, 1.0, 0.2162], ["N", 0.6667, 0.1667, 0.2162], ["N", 0.8333, 0.5, 0.2162], ["N", 0.0, 0.8333, 0.2162], ["N", 1.0, 0.3333, 0.2162], ["H", 0.3333, 1.0, 0.2362], ["H", 0.1667, 0.1667, 0.2362], ["H", 0.3333, 0.5, 0.2362], ["H", 0.5, 0.8333, 0.2362], ["H", 0.6667, 0.6667, 0.2362], ["H", 0.6667, 0.1667, 0.2362], ["H", 0.8333, 0.5, 0.2362], ["H", 0.0, 0.8333, 0.2362], ["H", 1.0, 0.3333, 0.2362], ["B", 0.596, 0.4506, 0.9521], ["O", 0.1993, 0.1576, 0.7967], ["O", 0.0088, 0.0806, 0.6602], ["Ca", 0.6381, 0.0458, 0.6178], ["O", 0.9368, 0.4356, 0.6475], ["O", 0.6065, 0.0149, 0.9196], ["O", 0.3767, 0.6733, 0.9644], ["Ca", 0.8974, 0.2366, 0.6676], ["B", 0.1711, 0.3194, 0.7273], ["Ca", 0.719, 0.6584, 0.6138], ["O", 0.2595, 0.2142, 0.6507], ["B", 0.7076, 0.9857, 0.9128], ["O", 0.6211, 0.7852, 0.5872], ["B", 0.6618, 0.138, 0.7177], ["O", 0.328, 0.7513, 0.7315], ["O", 0.0392, 0.3043, 0.926], ["O", 0.9024, 0.1698, 0.9629], ["B", 0.5573, 0.0569, 0.9401], ["B", 0.2906, 0.7539, 0.706], ["B", 0.0068, 0.8176, 0.6423], ["Ca", 0.3554, 0.4446, 0.6707], ["O", 0.8624, 0.6592, 0.9642], ["O", 0.5275, 0.5009, 0.9662], ["O", 0.0766, 0.8388, 0.6657], ["B", 0.9362, 0.8344, 0.8059], ["B", 0.6917, 0.8165, 0.6813], ["O", 0.5123, 0.6997, 0.927], ["O", 0.1223, 0.322, 0.65], ["O", 0.1869, 0.3441, 0.5892], ["O", 0.0718, 0.4942, 0.9027], ["O", 0.7366, 0.4493, 0.6632], ["B", 0.8303, 0.4574, 0.6437], ["B", 0.2319, 0.9541, 0.8638], ["B", 0.7587, 0.3499, 0.8394], ["Ca", 0.5283, 0.181, 0.6658], ["Ca", 0.498, 0.6741, 0.7359], ["O", 0.0861, 0.4099, 0.7884], ["O", 0.796, 0.5481, 0.7727], ["O", 0.3681, 0.6581, 0.5853], ["Ca", 0.4737, 0.3119, 0.7248], ["O", 0.5681, 0.5095, 0.6436], ["O", 0.7027, 0.3519, 0.5828], ["O", 0.2157, 0.8148, 0.6979], ["B", 0.9888, 0.6562, 0.9626], ["B", 0.0183, 0.7583, 0.5953], ["O", 0.3324, 0.6869, 0.6884], ["B", 0.8231, 0.4386, 0.5954], ["B", 0.6982, 0.5436, 0.76], ["B", 0.296, 0.1854, 0.7806], ["O", 0.6391, 0.4837, 0.9279], ["O", 0.8347, 0.3585, 0.816], ["O", 0.142, 0.8215, 0.5832], ["O", 0.1633, 0.3216, 0.7547], ["B", 0.88, 0.0369, 0.9519], ["Ca", 0.8989, 0.7023, 0.8619], ["B", 0.0327, 0.2798, 0.9518], ["B", 0.4918, 0.6608, 0.5874], ["O", 0.6928, 0.1977, 0.842], ["B", 0.1921, 0.664, 0.851], ["O", 0.6632, 0.867, 0.7589], ["O", 0.4706, 0.1377, 0.6229], ["O", 0.4747, 0.3003, 0.8824], ["O", 0.0774, 0.6242, 0.8651], ["O", 0.547, 0.0102, 0.9647], ["O", 0.3578, 0.9847, 0.8621], ["Ca", 0.3549, 0.3178, 0.6114], ["B", 0.3972, 0.3432, 0.8912], ["B", 0.7282, 0.8498, 0.8725], ["O", 0.1135, 0.7799, 0.9644], ["O", 0.3323, 0.7151, 0.8568], ["O", 0.5038, 0.5384, 0.5866], ["O", 0.6355, 0.7984, 0.9658], ["O", 0.7006, 0.9457, 0.8875], ["B", 0.6113, 0.4553, 0.663], ["O", 0.8101, 0.217, 0.7125], ["B", 0.4872, 0.2096, 0.9544], ["O", 0.6817, 0.1279, 0.6564], ["O", 0.5177, 0.1533, 0.9332], ["Ca", 0.695, 0.3725, 0.8973], ["B", 0.0194, 0.5714, 0.8905], ["O", 0.8863, 0.6981, 0.5838], ["B", 0.4383, 0.1071, 0.5976], ["O", 0.8096, 0.9884, 0.929], ["O", 0.9192, 0.5923, 0.8988], ["O", 0.7926, 0.1192, 0.8065], ["B", 0.5086, 0.7273, 0.9525], ["B", 0.2314, 0.6642, 0.7511], ["B", 0.7111, 0.9855, 0.7455], ["O", 0.2261, 0.7474, 0.6541], ["O", 0.486, 0.0271, 0.5846], ["O", 0.6125, 0.7223, 0.6966], ["O", 0.6968, 0.8511, 0.8471], ["O", 0.199, 0.6796, 0.8235], ["O", 0.9036, 0.9203, 0.7967], ["B", 0.8956, 0.974, 0.6463], ["B", 0.7754, 0.2122, 0.8193], ["O", 0.1512, 0.3493, 0.9656], ["Ca", 0.6756, 0.8798, 0.8049], ["O", 0.9561, 0.7418, 0.8159], ["O", 0.5227, 0.3851, 0.6832], ["O", 0.1036, 0.9127, 0.8652], ["O", 0.7604, 0.447, 0.8537], ["B", 0.9036, 0.19, 0.7253], ["O", 0.3638, 0.1607, 0.5845], ["O", 0.4597, 0.8346, 0.8168], ["O", 0.6095, 0.3337, 0.9646], ["O", 0.2905, 0.3721, 0.7142], ["O", 0.85, 0.0255, 0.6243], ["O", 0.9034, 0.8509, 0.6391], ["O", 0.957, 0.4772, 0.587], ["O", 0.7974, 0.4865, 0.619], ["O", 0.7666, 0.9147, 0.6657], ["O", 0.3194, 0.3862, 0.9003], ["O", 0.3899, 0.2139, 0.7638], ["B", 0.2995, 0.6802, 0.6614], ["O", 0.985, 0.5286, 0.9646], ["O", 0.5951, 0.5331, 0.7468], ["O", 0.9427, 0.9758, 0.9638], ["Ca", 0.0039, 0.1659, 0.7876], ["O", 0.3622, 0.1624, 0.9649], ["O", 0.8582, 0.0912, 0.7452], ["O", 0.84, 0.2873, 0.9029], ["O", 0.1204, 0.6636, 0.7587], ["B", 0.1739, 0.4369, 0.7689], ["Ca", 0.1314, 0.475, 0.6177], ["B", 0.9698, 0.3555, 0.9099], ["O", 0.5751, 0.1818, 0.7111], ["O", 0.3298, 0.6072, 0.6451], ["B", 0.3458, 0.7492, 0.8289], ["B", 0.8886, 0.0524, 0.5979], ["Ca", 0.5479, 0.9644, 0.8588], ["Ca", 0.2827, 0.5198, 0.9268], ["Ca", 0.9953, 0.5669, 0.7939], ["O", 0.2766, 0.5683, 0.7593], ["O", 0.8254, 0.121, 0.5861], ["O", 0.7724, 0.7727, 0.8852], ["O", 0.9672, 0.0061, 0.5861], ["B", 0.1325, 0.2035, 0.6526], ["O", 0.6233, 0.0127, 0.7306], ["B", 0.1716, 0.7994, 0.672], ["O", 0.0373, 0.2585, 0.7154], ["O", 0.0256, 0.7487, 0.6224], ["Ca", 0.7378, 0.723, 0.9292]]}, "definitions": "The barrier for holes is the channel's valence edge less the insulator's, and that for electrons is the insulator's conduction edge less the channel's. By our own rule, the glass's valence edge passes over one filled level for every 20 anions, which in oxides usually puts it 0.2 to 0.7 eV under the highest, and with nitrogen can put it further. Its conduction edge passes over up to as many empty levels that are spread over fewer than ten atoms.", "run_times": ["r²SCAN and HSE06 on the channel's crystal (4 atoms): 11 s on 16 vCPUs (Intel Xeon).", "melt, quench and vibrations of the glass with PET-MAD, 6 runs (127 atoms): 3,410 to 4,682 s each on 4 vCPUs (AMD EPYC).", "r²SCAN relaxation of the glass in the DFT code, 6 runs (127 atoms): 253 to 1,077 s each on 16 vCPUs (AMD EPYC, Intel Xeon).", "levels of the glass in the DFT code, once with HSE06 and twice with dielectric-dependent PBE0, 6 runs (127 atoms): 277 to 637 s each on 16 vCPUs (AMD EPYC, Intel Xeon).", "melt and quench of the insulator on the channel with PET-MAD, 10 runs (311 atoms): 956 to 3,292 s each on 16 vCPUs (AMD EPYC, Intel Xeon).", "r²SCAN relaxation of the stack in the DFT code, 10 runs (401 atoms): 526 to 1,733 s each on 16 vCPUs (AMD EPYC, Intel Xeon)."]}